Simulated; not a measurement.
{"formula": "CuAl2", "space_group": "I4/mcm", "property": "surface energy and work function", "of": {"face": "(1 1 0)", "terminations": ["2 Al, with Al at 1.35 Å beneath it as cut", "Al, with 2 Cu at 0.77 Å beneath it as cut"]}, "method": {"name": "r²SCAN on a slab", "program": "dft", "known_error": "In our r²SCAN tests, work functions were 0.2 eV too low on average and up to 0.7 (37 faces of 16 crystals), and five elements' mean surface energies within 21% of measurement; compounds' are untested."}, "notes": ["The surface stress is rough: in our test on one face of a metal, it went from 0.8 to 1.9 N/m with the mesh and the thickness.", "The cut breaks 24.5 Al–Al (2.70 to 3.07 Å) and 19.6 Cu–Al (2.56 Å) bonds per nm², for the two new faces together.", "The slab's two sides differ, so its energy and stress are their means, and any pair of numbers is in the order of the terminations.", "The slab is bare and stoichiometric. A learned potential (PET-OMat) chose its cut and starting positions, from which r²SCAN relaxed it, with its middle held. A reconstruction may have been missed, and no other thickness was tried.", "The remaining notes are on the crystal's structure and ground state.", "A real form can lie above another if it is made at high pressure or temperature. DFT can also misrank two forms, as r²SCAN puts rutile above anatase, and hcp Co above bcc."], "caution": "Some of these results are doubtful; see the notes after them.", "values": {"mean_surface_energy_J_per_m2": 1.17, "work_function_eV": [4.48, 4.38], "mean_tensile_surface_stress_averaged_over_directions_N_per_m": 0.9, "outer_atoms_move_out_from_slab_middle_A": [{"Al": -0.01}, {"Al": -0.28}]}, "structure": {"cell": {"a": 5.997, "c": 4.805}, "sites": [["Cu", "4a", 0, 0, 0.25], ["Al", "8h", 0.1593, 0.6593, 0]], "relaxed_in": "r²SCAN", "starting_structure": "a measured one from the Crystallography Open Database", "slab": {"atoms": 24, "thickness_A": 17.0, "surface_cell": {"a": 4.8, "b": 4.87, "gamma": 60.5}}}, "ground_state": {"method": "r²SCAN", "program": "dft", "energy_above_hull_meV_per_atom": 52, "magnetic_order": "none"}, "notes_on_the_results": {"notes": ["The final run, on a finer mesh than the relaxation's, leaves forces of up to 0.09 eV/Å, so the moves are rough.", "The remaining notes are on the crystal's structure and ground state.", "The crystal lies 52 meV per atom above another structure of this formula, one from the Materials Project in space group Fm-3m."]}, "run_times": {"this_property": ["The learned potential PET-OMat, first guess at the structure, which DFT may not use (6 atoms): 12 s on 4 vCPUs (AMD EPYC).", "The learned potential PET-OMat, screening and relaxations of candidate slabs, 3 runs (at most 112 atoms): from 33 s (1 face) to 2.2 min (13 faces) on 16 vCPUs (Intel Xeon), summing to 3.4 min.", "r²SCAN relaxation in a fixed cell, 5 runs (cell with vacuum): from 80 s (30 atoms, 56 k-points, 4 steps) to 7.1 min (60 atoms, 32 k-points, 4 steps) on 16 vCPUs, summing to 19 min.", "r²SCAN single point, 6 runs: from 38 s (24 atoms, 144 k-points, cell with vacuum) to 5.5 min (60 atoms, 60 k-points, cell with vacuum) on 16 vCPUs, summing to 11 min.", "r²SCAN single point, 3 runs (6 atoms): from 17 s (2,304 k-points) to 36 s (2,640 k-points) on 4 vCPUs (AMD EPYC), summing to 71 s.", "Together these used 9.0 vCPU-hours.", "These runs were for 5 cuts of its faces together."]}}